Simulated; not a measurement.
{"formula": "CdAl4S7", "space_group": "Pmn2_1", "property": "electric field gradients and quadrupole couplings", "method": {"name": "r²SCAN+rVV10", "program": "dft", "known_error": "In our tests on 74 crystals, 83 quadrupole couplings of various elements lay typically 10% from the measured ones, and within 25% four times in five, though small ones can be far off."}, "notes": ["The gradients are for atoms at rest. Vzz is the tensor's principal value of largest size. A coupling is the size of eQVzz/h, for the isotope's tabulated quadrupole moment Q (Stone, IAEA, INDC(NDS)-0833, 2021). A site's number counts its element's sites in the structure's order.", "The remaining notes are on the crystal's structure and ground state.", "The gap in r²SCAN+rVV10 is typically 20 to 30% too narrow, by our tests."], "caution": "Some of these results are doubtful; see the notes after them.", "values": {"sites": {"Cd": {"Vzz_1e21_V_per_m2": 25.0, "asymmetry": 0.07}, "Al1": {"Vzz_1e21_V_per_m2": -2.13, "asymmetry": 0.29, "Vzz_axis": "towards a neighbouring S", "isotope": "27Al", "quadrupole_coupling_size_MHz": 7.55, "highest_NQR_line_MHz": 2.23}, "Al2": {"Vzz_1e21_V_per_m2": -2.04, "asymmetry": 0.34, "Vzz_axis": "towards a neighbouring S", "isotope": "27Al", "quadrupole_coupling_size_MHz": 7.24, "highest_NQR_line_MHz": 2.12}, "S1": {"Vzz_1e21_V_per_m2": -7.7, "asymmetry": 0.22, "isotope": "33S", "quadrupole_coupling_size_MHz": 12.9, "highest_NQR_line_MHz": 6.51}, "S2": {"Vzz_1e21_V_per_m2": -7.16, "asymmetry": 0.84, "isotope": "33S", "quadrupole_coupling_size_MHz": 12.0, "highest_NQR_line_MHz": 6.69}, "S3": {"Vzz_1e21_V_per_m2": -7.77, "asymmetry": 0.31, "isotope": "33S", "quadrupole_coupling_size_MHz": 13.0, "highest_NQR_line_MHz": 6.63}, "S4": {"Vzz_1e21_V_per_m2": -7.93, "asymmetry": 0.15, "isotope": "33S", "quadrupole_coupling_size_MHz": 13.3, "highest_NQR_line_MHz": 6.68}}}, "structure": {"cell": {"a": 15.291, "b": 6.458, "c": 6.088}, "sites": [["Cd", "2a", 0, 0.1551, 0], ["Al", "4b", 0.125, 0.6701, 0.0885], ["Al", "4b", 0.2429, 0.8281, 0.5597], ["S", "2a", 0, 0.7832, 0.9252], ["S", "4b", 0.119, 0.6999, 0.4455], ["S", "4b", 0.1371, 0.3465, 0.9447], ["S", "4b", 0.2426, 0.8386, 0.9378]], "relaxed_in": "r²SCAN+rVV10", "starting_structure": "a calculated one from the Alexandria database"}, "ground_state": {"method": "r²SCAN+rVV10", "program": "dft", "energy_above_hull_meV_per_atom": 89, "magnetic_order": "none"}, "notes_on_the_results": {"notes": ["By Löwdin's projections, Al1's p orbital along the axis of Vzz holds 0.55 electrons, and the two across it 0.53 each on average; Al2's p orbital along the axis of Vzz holds 0.55 electrons, and the two across it 0.52 each on average. These counts move charge from anions to cations, so they compare only between sites with like neighbours, and to about 0.03 electron. In our tests an imbalance of under 0.2 electron followed the gradient poorly.", "Where the asymmetry is near 1, Vzz's sign and axis say little."]}, "run_times": {"this_property": ["r²SCAN+rVV10 single point with electric field gradients (24 atoms, 60 k-points): 24 s on 16 vCPUs (Intel Xeon).", "r²SCAN+rVV10 single point (24 atoms, 60 k-points): 20 s on 16 vCPUs (Intel Xeon).", "Together these used 12 vCPU-minutes."]}}